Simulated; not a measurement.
{"formula": "InAl3Sb4", "space_group": "P-43m", "property": "phonon-limited carrier mobility", "of": {"carriers": "electrons"}, "method": {"name": "Iterated Boltzmann equation with all phonons and electron–phonon matrix elements in PBEsol at the structure given, dipoles and quadrupoles included, on bands that our own script fitted to HSE06's, with spin–orbit coupling in the bands but not in the permittivities", "program": "ABINIT 10.8.3, and our DFT code for HSE06's bands", "known_error": "It leaves out defects, dopants and two-phonon scattering, and in our tests on ten mobilities it gave 0.7 to 3.2 times the measured value, and typically 1.7 times."}, "notes": ["The mobility is the ordered model's. Order can split the bands' edges, and scattering by disorder is left out, so the disordered alloy's may be several times lower.", "The remaining notes are on the crystal's structure and ground state.", "Without spin–orbit coupling, a narrow gap in r²SCAN+rVV10 of a compound of Sb, Te, Hg or Tl can be too wide as well as too narrow.", "With spin–orbit coupling a gap in r²SCAN+rVV10 is usually too narrow, so it needn't be nearer the real one than the gap without."], "values": {"drift_mobility_300K_cm2_per_V_s": 690, "weighted_mobility_300K_cm2_per_V_s": 120, "diffusion_coefficient_300K_cm2_per_s": 18, "momentum_relaxation_time_300K_fs": 120, "acoustic_branches_share_of_resistance_to_nearest_5_percent": 5, "conductivity_mass_300K_in_electron_masses": 0.31, "density_of_states_mass_of_all_valleys_300K_in_electron_masses": 0.31, "effective_density_of_states_300K_1e19_per_cm3": 0.44, "modelled_seebeck_coefficient_at_1e18_per_cm3_300K_microvolt_per_K": -320, "modelled_highest_power_factor_300K_microwatt_per_cm_K2": 18, "electronic_permittivity": 11.1, "static_permittivity": 12.6, "highest_phonon_energy_meV": 40}, "structure": {"cell": {"a": 6.245}, "sites": [["In", "1a", 0, 0, 0], ["Al", "3c", 0, 0.5, 0.5], ["Sb", "4e", 0.2582, 0.2582, 0.2582]], "relaxed_in": "r²SCAN+rVV10", "starting_structure": "an ordered model of a disordered alloy, made by putting other elements into a structure from the Materials Project or the Crystallography Open Database and relaxing it with the learned potential PET-OMat"}, "ground_state": {"method": "r²SCAN+rVV10", "program": "our DFT code", "energy_above_hull_meV_per_atom": 6, "magnetic_order": "none"}, "repeats": [{"of": "full electron–phonon transport", "report": ["The mobility of electrons wasn't repeated, since on this cell the second code, EPW, could outlast the time that a run is given here."]}], "notes_on_the_results": {"notes": ["Of the electrons, 90% lie in one valley at Γ and 10% in one valley at R (30 meV further from the gap). HSE06 can misplace one valley against another by 0.1 eV, which could change the mobility severalfold.", "The permittivities are PBEsol's, with its gap widened by 0.66 eV, as much as HSE06 widens it between PBEsol's edges. 1/ε∞ − 1/ε₀, together with the polar phonons' energy, sets how strongly those of long wavelength scatter. At shorter wavelengths the scattering keeps more of PBEsol's own screening.", "The Seebeck coefficient and the power factor are from a model with these carriers alone, in which the conductivity is a power of the energy, fitted to the Boltzmann equation's solution. The power factor is the highest within the doping that the model covers, at about 8 × 10¹⁸ per cm³. The model leaves out scattering by dopants, screening by their carriers, and phonon drag. In our tests on 19 samples of seven crystals, within the doping that it covers, the model gave 0.3 to 1.4 times the measured Seebeck coefficients, and typically 0.8 times. It gave 1.2 to 6 times four measured power factors.", "With PBEsol's own bands (conductivity mass 0.17 mₑ) and electronic permittivity (13.3), the mobility would be about 5.2 times as high. On PBEsol's own bands the main kind of valley holds only 30% of the electrons, so the result rests on HSE06's offsets between the valleys. With a third as many wavevectors for the carriers, the mobility is 6% higher."]}, "run_times": {"this_property": ["ABINIT, PBEsol search for band valleys with its ground state (8 atoms, bands with spin–orbit coupling): 9.9 min on 32 vCPUs (AMD EPYC).", "ABINIT, PBEsol DFPT electron–phonon coupling with its ground state and iterative Boltzmann mobilities (8 atoms, 3×3×3 q-mesh, k-meshes up to 44×44×44 near the band edge, bands with spin–orbit coupling): 50 min on 60 vCPUs (Intel Xeon)."]}}